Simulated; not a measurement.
{"formula": "La2PdSn3", "space_group": "Pmm2", "property": "electric field gradients and quadrupole couplings", "method": {"name": "r²SCAN", "program": "our DFT code", "known_error": "In our tests on 74 crystals, 83 quadrupole couplings of various elements lay typically 10% from the measured ones, and within 25% four times in five, though small ones can be far off."}, "notes": ["The gradients are for atoms at rest. Vzz is the tensor's principal value of largest size. A coupling is the size of eQVzz/h, for the isotope's tabulated quadrupole moment Q (Stone, IAEA, INDC(NDS)-0833, 2021). A site's number counts its element's sites in the structure's order.", "Spin–orbit coupling is left out, which can move the gradients at and beside Sn. In our tests it moved some heavy elements' by next to nothing, and Bi's in Bi₂Se₃ by over half.", "The gradient at Pd is what is left of large parts that cancel. In our repeats of gradients over 0.3 × 10²¹ V/m² that passed our other checks, our DFT code's and VASP's sizes differed by over a quarter at 3 of 36 sites of Pd and 12 of 55 of Pt."], "caution": "Some of these results are doubtful; see the notes after them.", "structure": {"cell": {"a": 4.392, "b": 4.789, "c": 7.974}, "sites": [["La", "1a", 0, 0, 0], ["La", "1b", 0, 0.5, 0.4921], ["Pd", "1c", 0.5, 0, 0.3092], ["Sn", "1c", 0.5, 0, 0.6373], ["Sn", "1d", 0.5, 0.5, 0.1782], ["Sn", "1d", 0.5, 0.5, 0.8257]], "relaxed_in": "r²SCAN", "starting_structure": "a calculated one from the Alexandria database"}, "values": {"sites": {"La1": {"Vzz_1e21_V_per_m2": 1.75, "asymmetry": 0.16, "Vzz_axis": "along b", "isotope": "139La", "quadrupole_coupling_size_MHz": 8.69, "highest_NQR_line_MHz": 1.86}, "La2": {"Vzz_1e21_V_per_m2": 2.68, "asymmetry": 0.73, "Vzz_axis": "along b", "isotope": "139La", "quadrupole_coupling_size_MHz": 13.3, "highest_NQR_line_MHz": 2.69}, "Pd": {"Vzz_1e21_V_per_m2": 10.3, "asymmetry": 0.58, "isotope": "105Pd", "quadrupole_coupling_size_MHz": 165, "highest_NQR_line_MHz": 46.9}, "Sn1": {"Vzz_1e21_V_per_m2": 15.5, "asymmetry": 0.52}, "Sn2": {"Vzz_1e21_V_per_m2": 17.5, "asymmetry": 0.46}, "Sn3": {"Vzz_1e21_V_per_m2": 11.2, "asymmetry": 0.98}}}, "ground_state": {"method": "r²SCAN", "program": "our DFT code", "energy_above_hull_meV_per_atom": 43, "magnetic_order": "none"}, "notes_on_the_results": {"notes": ["At Pd, Sn1, Sn2 and Sn3, a coarser mesh of k-points may change the gradient by up to a quarter, or by 0.04 × 10²¹ V/m² where it is small.", "Where the asymmetry is near 1, Vzz's sign and axis say little."]}, "run_times": {"this_property": ["Our DFT code, r²SCAN single point with electric field gradients (6 atoms, 2,352 k-points): 34 s on 16 vCPUs (Intel Xeon).", "Our DFT code, r²SCAN single point with electric field gradients (6 atoms, 1,080 k-points): 74 s on 4 vCPUs (Intel Xeon).", "Together these used 14 vCPU-minutes."]}}